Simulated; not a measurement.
{"formula": "Na5P3O10·6H2O", "space_group": "P-1", "property": "relaxed structure and formation energy", "method": {"name": "r²SCAN+rVV10", "program": "dft", "known_error": "On layered crystals in our tests, it missed measured formation enthalpies by 0.08 eV per atom and volumes by 1.9% on average. Its competing phases and elements may have used any of our builds. Put on one zero, their energies agreed within 0.13 meV per atom in nine of ten, but about one magnetic run in fifty ended in another state."}, "notes": ["The hull is built from a list of measured and predicted phases of these elements, in the same method. Most of those were relaxed by a learned potential and then loosely by DFT, which in a few left the potential's cell as it was.", "The formation energy leaves out zero-point energy, which matters with so much hydrogen.", "A label such as Na1 counts that element's sites, in the structure's order.", "The formation energy is relative to bcc Na, H₂ molecules, black P (measured enthalpies usually start from red P or else from white P, which lies higher) and O₂ molecules.", "Our list of phases has no other structure of this formula, so none was compared.", "The gap in r²SCAN+rVV10 is typically 20 to 30% too narrow, by our tests."], "structure": {"cell": {"a": 7.454, "b": 9.651, "c": 10.207, "alpha": 90.9, "beta": 94.19, "gamma": 92.61}, "sites": [["Na", "2i", 0.0519, 0.0885, 0.3636], ["Na", "2i", 0.0892, 0.4345, 0.3794], ["Na", "2i", 0.2301, 0.7403, 0.8424], ["Na", "2i", 0.4152, 0.4405, 0.6404], ["Na", "2i", 0.4261, 0.0484, 0.6479], ["H", "2i", 0.0624, 0.4896, 0.8836], ["H", "2i", 0.0904, 0.9889, 0.9036], ["H", "2i", 0.0856, 0.1023, 0.0867], ["H", "2i", 0.0952, 0.4176, 0.0895], ["H", "2i", 0.1694, 0.7454, 0.1231], ["H", "2i", 0.3389, 0.2695, 0.2491], ["H", "2i", 0.3764, 0.7353, 0.1251], ["H", "2i", 0.3916, 0.9941, 0.8993], ["H", "2i", 0.3874, 0.2217, 0.3899], ["H", "2i", 0.3847, 0.5073, 0.8914], ["H", "2i", 0.4397, 0.0923, 0.0996], ["H", "2i", 0.4313, 0.4147, 0.0975], ["P", "2i", 0.047, 0.232, 0.6466], ["P", "2i", 0.2601, 0.2463, 0.891], ["P", "2i", 0.2832, 0.7371, 0.5058], ["O", "2i", 0.0161, 0.9142, 0.859], ["O", "2i", 0.0087, 0.4369, 0.1543], ["O", "2i", 0.0653, 0.2277, 0.8045], ["O", "2i", 0.1054, 0.3733, 0.6033], ["O", "2i", 0.1321, 0.1083, 0.5907], ["O", "2i", 0.1581, 0.7443, 0.6158], ["O", "2i", 0.1663, 0.7939, 0.3728], ["O", "2i", 0.2495, 0.382, 0.9681], ["O", "2i", 0.26, 0.12, 0.9793], ["O", "2i", 0.2655, 0.7274, 0.0678], ["O", "2i", 0.2851, 0.2522, 0.3306], ["O", "2i", 0.3324, 0.592, 0.4693], ["O", "2i", 0.4021, 0.2487, 0.7931], ["O", "2i", 0.443, 0.8414, 0.52], ["O", "2i", 0.4521, 0.9285, 0.8453], ["O", "2i", 0.4601, 0.572, 0.8429]], "relaxed_in": "r²SCAN+rVV10", "before_relaxation": {"source": "a calculated one from the Materials Project", "space_group": "P-1", "cell": {"a": 7.612, "b": 9.894, "c": 10.453, "alpha": 90.73, "beta": 94.76, "gamma": 92.14}, "sites": [["Na", "2i", 0.0494, 0.0894, 0.3678], ["Na", "2i", 0.0911, 0.4344, 0.3824], ["Na", "2i", 0.2296, 0.7417, 0.8387], ["Na", "2i", 0.4168, 0.4372, 0.6368], ["Na", "2i", 0.4219, 0.0503, 0.6459], ["H", "2i", 0.0572, 0.5086, 0.88], ["H", "2i", 0.0751, 0.9893, 0.8881], ["H", "2i", 0.0871, 0.1049, 0.0845], ["H", "2i", 0.1071, 0.4096, 0.088], ["H", "2i", 0.171, 0.7424, 0.1185], ["H", "2i", 0.3251, 0.2652, 0.2539], ["H", "2i", 0.3776, 0.7518, 0.1188], ["H", "2i", 0.3802, 0.9871, 0.8995], ["H", "2i", 0.3882, 0.219, 0.3926], ["H", "2i", 0.3909, 0.497, 0.8779], ["H", "2i", 0.4401, 0.0833, 0.1037], ["H", "2i", 0.4405, 0.4115, 0.0967], ["P", "2i", 0.0476, 0.2344, 0.6474], ["P", "2i", 0.2599, 0.2455, 0.891], ["P", "2i", 0.2823, 0.7367, 0.5051], ["O", "2i", 0.0048, 0.9096, 0.8542], ["O", "2i", 0.028, 0.4274, 0.1569], ["O", "2i", 0.0664, 0.2311, 0.8031], ["O", "2i", 0.1072, 0.3723, 0.6035], ["O", "2i", 0.1289, 0.1103, 0.5935], ["O", "2i", 0.1604, 0.7444, 0.6139], ["O", "2i", 0.1633, 0.7882, 0.3723], ["O", "2i", 0.252, 0.3794, 0.9668], ["O", "2i", 0.2546, 0.1191, 0.9758], ["O", "2i", 0.2664, 0.745, 0.0623], ["O", "2i", 0.2818, 0.2472, 0.3372], ["O", "2i", 0.3337, 0.5937, 0.4714], ["O", "2i", 0.4019, 0.2475, 0.7966], ["O", "2i", 0.437, 0.841, 0.5168], ["O", "2i", 0.4471, 0.9294, 0.8445], ["O", "2i", 0.4589, 0.5705, 0.8382]]}}, "values": {"formation_energy_eV_per_atom": -1.762, "energy_above_hull_meV_per_atom": 13, "cohesive_energy_eV_per_atom": 4.26, "band_gap_eV": 5.16, "gap_is_direct": true, "least_direct_gap_eV": 5.16, "density_g_per_cm3": 2.16, "volume_Å3_per_atom": 10.16, "magnetic_order": "none", "dimensions_of_bonding": 2, "is_polar": false, "nearest_neighbours_Å": {"H–O": 0.96, "P–O": 1.5, "Na–O": 2.29}, "neighbours": {"Na1": "6 O (5 at 2.29 to 2.36 and 1 at 3.01 Å) [2 more O at 3.45 to 3.52 Å]", "Na2": "6 O at 2.33 to 2.47 Å [NaO₆ octahedron, angles 78 to 119°]", "Na3": "6 O at 2.30 to 2.41 Å [NaO₆ octahedron, angles 85 to 98°]", "Na4 and Na5": "5 O at 2.29 to 2.44 Å", "H1, H2, H3, H4, H5, H7, H8, H10, H11 and H12": "1 O at 0.96 to 0.98 Å, facing 1 O at 1.77 to 1.97 Å (O–H···O 165 to 179°)", "H6": "1 O at 0.96 Å, facing 1 O at 2.35 Å (O–H···O 140°)", "H9": "1 O at 1.00 Å, facing 1 O at 1.65 Å (O–H···O 175°)", "P1, P2 and P3": "4 O at 1.50 to 1.67 Å", "O1, O2, O11, O15 and O16": "2 H at 0.96 to 1.00 Å (102 to 106° apart) and 2 Na at 2.29 to 2.41 Å (Na–O–Na 89 to 110°)", "O3": "2 P at 1.61 and 1.64 Å (123° apart)", "O4, O5, O6 and O12": "1 P at 1.50 to 1.51 Å and 3 Na at 2.29 to 2.47 Å", "O7": "2 P at 1.60 and 1.67 Å (121° apart) and 1 Na at 3.01 Å", "O8 and O9": "1 P at 1.53 Å", "O10": "2 H at 0.96 and 0.98 Å (106° apart) and 1 Na at 2.30 Å", "O13 and O14": "1 P at 1.51 to 1.52 Å and 2 Na at 2.29 to 2.44 Å"}, "shortest_distances_of_other_pairs_Å": {"Na–P": 3.15, "Na–Na": 3.16}, "lowest_mixture_of_other_formulas": [{"formula": "Na2HPO4·H2O", "space_group": "P-1", "share_of_atoms": 0.509, "formation_energy_eV_per_atom": -1.902, "structure_is_from": "the Materials Project"}, {"formula": "Na2HPO4·7H2O", "space_group": "P2_1/c", "share_of_atoms": 0.269, "formation_energy_eV_per_atom": -1.386, "structure_is_from": "the Materials Project"}, {"formula": "NaH2PO4", "space_group": "P2_1/c", "share_of_atoms": 0.222, "formation_energy_eV_per_atom": -1.955, "structure_is_from": "the Materials Project"}], "energy_above_that_mixture_meV_per_atom": 13}, "measured": ["Measured: density 2.12 g/cm³.", "Measured: density 2.1 g/cm³ (triclinic, single crystal).", "Measured: formation enthalpy -6194.8 kJ/mol for Na5P3O10(H2O)6, or -1.7835 eV/atom (298.15 K).", "Measured: formation enthalpy -6194.8 kJ/mol for Na5P3O10(H2O)6 (298.15 K).", "Measured: formation enthalpy -1485.7 kcal/mol for Na5P3O10(H2O)6 (298 K)."], "notes_on_the_results": {"notes": ["DFT reaches this structure both by itself and after a learned potential has taken the relaxation's first steps. No distortion of lower symmetry was looked for, except any that an order of spins or orbitals brings, so the crystal may be unstable against one.", "Through its 5 to 6 O, each Na shares edges with 1 to 4 Na and 0 to 1 P, and corners with 2 to 4 Na (Na–O–Na 102 to 113°) and 1 to 4 P. Through its 4 O, P1 shares an edge with 1 Na, and corners with 5 Na and 2 P (P–O–P 121 to 123°). Through its 4 O, P2 shares corners with 2 Na and 1 P (P–O–P 123°). Through its 4 O, P3 shares corners with 9 Na and 1 P (P–O–P 121°).", "The strongest bonds, judged by their lengths, form layers, and the shortest contact between those is H–O at 1.77 Å. Between atoms other than H it is O–O at 2.74 Å.", "The relaxed crystal is itself among the listed phases, one from the Materials Project, and the Materials Project or the COD lists a sample in its space group.", "No moments survive from a start with parallel spins.", "The band gap is direct, at Γ."]}, "run_times": {"relaxation_and_ground_state": ["The learned potential PET-MAD, first guess at the structure, which DFT may not use (72 atoms): 27 s on 4 vCPUs (AMD EPYC).", "r²SCAN+rVV10 single point, 2 runs (72 atoms, 12 k-points, spin-polarised): 13 to 16 s each on 16 vCPUs (AMD EPYC).", "r²SCAN+rVV10 relaxation, 3 runs (72 atoms): from 27 s (8 k-points, 9 steps) to 37 s (60 k-points, 2 steps) on 16 vCPUs (AMD EPYC), summing to 96 s.", "r²SCAN+rVV10 single point with band energies, 2 runs (72 atoms, 12 k-points): 22 s (bands at 22 k-points) and 43 s (bands at 83 k-points) on 16 vCPUs (AMD EPYC).", "Together these used 52 vCPU-minutes."]}}